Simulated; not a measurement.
{"material": "Si₀.₀₉₃₇₅Ge₀.₉₀₆₂₅/Si₀.₆₂₅Ge₀.₃₇₅ on Si₀.₀₉₃₇₅Ge₀.₉₀₆₂₅(001)", "family": "junctions of silicon, germanium and tin", "design": {"substrate": "Si0.09375Ge0.90625", "face": "001", "first": "Si0.09375Ge0.90625", "second": "Si0.625Ge0.375"}, "junction": "Si₀.₀₉₃₇₅Ge₀.₉₀₆₂₅/Si₀.₆₂₅Ge₀.₃₇₅ on Si₀.₀₉₃₇₅Ge₀.₉₀₆₂₅(001)", "substrate": "Si0.09375Ge0.90625", "face": "001", "method": "VASP. Each layer is strained to the substrate's lattice and relaxed in r²SCAN+rVV10. Its band edges are HSE06's, plus the shift that spin–orbit coupling gives the valence edge in r²SCAN. A superlattice of the two, relaxed in r²SCAN, lines them up. An alloy's conduction edge is the centre of its lowest unfolded valley. Its valence edge comes from the centre of its cell's three top levels, split again by the standard three-band formula, with its parents' calculated splitting under this strain and the cell's own strength of spin–orbit coupling.", "check_against_measurements": {"summary": "Against 19 measured junctions on (001), the barrier for holes missed by 0.10 eV on average, which passed narrowly. Most were measured by only one laboratory each, 17 have pure silicon as one side, and only three differ in tin, by up to 10%. The four barriers for electrons all join silicon to alloys with at most 35% germanium, so those in germanium-rich or tin alloys are unchecked, as are junctions of germanium with its tin alloys, the (110) face and the gaps.", "properties": {"barrier for holes": {"bar": "met", "least_change_taken_as_resolved": "0.2 eV"}, "barrier for electrons": {"bar": "missed, with only four measured junctions against the six needed, though those were 0.05 eV off on average", "least_change_taken_as_resolved": "0.2 eV"}}}, "limits": "The atoms are at rest and the interfaces abrupt. Each layer is taken as coherent and uniform, whether or not it could be grown so. This method's gaps are mostly too small, by up to about 0.3 eV in cubic III–V compounds, 0.5 in cubic II–VI ones and 0.9 in ZnO, so it can close a narrow gap that is really open. Against the centre of the top levels in cells of 256 atoms, in r²SCAN without spin–orbit coupling, an alloy's valence edge was mostly within 0.04 eV, but up to 0.12 too low in alloys of very unlike anions, whose highest, partly localised level lay up to 0.18 above it. The small cell also mixes the valleys, so the conduction edge can lie 0.3 eV above the cell's lowest level, and is then uncertain by about 0.1.", "definition": "A barrier is the step in energy that a carrier meets in passing from the first layer into the second, as the mean of the superlattice's two interfaces. For electrons it is the second layer's conduction edge less the first's, and for holes the first layer's valence edge less the second's.", "barriers_eV": {"HSE06": {"electrons": -0.448, "holes": 0.225}, "HSE06 with spin–orbit coupling": {"electrons": -0.448, "holes": 0.301}}, "alignment_as_calculated": "of type II, with electrons in the second layer and holes in the first, whose edges lie 0.36 eV apart", "first_layer": {"material": "Si0.09375Ge0.90625", "cell": "one special quasirandom structure of 32 atoms", "unstrained_a_by_Vegards_law_A": 5.63, "mean_strain_in_plane_percent": 0.0, "strain_along_growth_axis_percent": -0.07, "mean_tensile_stress_in_plane_GPa": 0.1, "mean_bond_lengths_A": {"Ge–Ge": 2.444, "Si–Ge": 2.407, "Si–Si": 2.369}, "band_gap_eV": {"HSE06": 0.9, "HSE06 with spin–orbit coupling": 0.811}, "HSE06_valleys_above_conduction_edge_eV": {"L": [0.03, 0.0, 0.0, 0.01], "Δ": [0.14, 0.14, 0.12], "X": [0.27, 0.29, 0.25], "Γ": [0.27]}, "splitting_of_top_two_valence_bands_from_its_parents_under_this_strain_eV": 0.0, "small_cells_own_highest_level_above_the_valence_edge_eV": 0.001, "structure_before_relaxing": {"cell_A": [[7.962, 0.0, 0.0], [0.0, 7.962, 0.0], [0.0, 0.0, 11.26]], "symbols": ["Si", "Si", "Ge", "Ge", "Ge", "Ge", "Ge", "Ge", "Ge", "Ge", "Ge", "Ge", "Ge", "Ge", "Ge", "Ge", "Ge", "Ge", "Si", "Ge", "Ge", "Ge", "Ge", "Ge", "Ge", "Ge", "Ge", "Ge", "Ge", "Ge", "Ge", "Ge"], "positions_A": [[0.0, 0.0, 0.704], [1.991, 0.0, 2.111], [1.991, 1.991, 3.519], [0.0, 1.991, 4.926], [0.0, 0.0, 6.334], [1.991, 0.0, 7.741], [1.991, 1.991, 9.149], [0.0, 1.991, 10.556], [0.0, 3.981, 0.704], [1.991, 3.981, 2.111], [1.991, 5.972, 3.519], [0.0, 5.972, 4.926], [0.0, 3.981, 6.334], [1.991, 3.981, 7.741], [1.991, 5.972, 9.149], [0.0, 5.972, 10.556], [3.981, 0.0, 0.704], [5.972, 0.0, 2.111], [5.972, 1.991, 3.519], [3.981, 1.991, 4.926], [3.981, 0.0, 6.334], [5.972, 0.0, 7.741], [5.972, 1.991, 9.149], [3.981, 1.991, 10.556], [3.981, 3.981, 0.704], [5.972, 3.981, 2.111], [5.972, 5.972, 3.519], [3.981, 5.972, 4.926], [3.981, 3.981, 6.334], [5.972, 3.981, 7.741], [5.972, 5.972, 9.149], [3.981, 5.972, 10.556]]}, "structure_after_relaxing": {"cell_A": [[7.962, 0.0, 0.0], [0.0, 7.962, 0.0], [0.0, 0.0, 11.253]], "symbols": ["Si", "Si", "Ge", "Ge", "Ge", "Ge", "Ge", "Ge", "Ge", "Ge", "Ge", "Ge", "Ge", "Ge", "Ge", "Ge", "Ge", "Ge", "Si", "Ge", "Ge", "Ge", "Ge", "Ge", "Ge", "Ge", "Ge", "Ge", "Ge", "Ge", "Ge", "Ge"], "positions_A": [[0.022, 0.004, 0.732], [1.964, 0.001, 2.088], [1.985, 1.96, 3.487], [-0.025, 1.986, 4.893], [-0.004, 0.005, 6.322], [1.99, 0.005, 7.73], [1.986, 1.987, 9.149], [0.006, 1.959, 10.58], [-0.004, 3.977, 0.71], [1.99, 3.981, 2.109], [1.985, 6.003, 3.487], [0.004, 5.975, 4.917], [0.0, 3.976, 6.317], [1.986, 3.976, 7.736], [1.986, 5.976, 9.149], [0.001, 6.003, 10.586], [3.957, 0.004, 0.732], [5.998, 0.027, 2.11], [5.975, 1.985, 3.509], [4.004, 1.982, 4.887], [3.985, 0.005, 6.323], [5.972, 0.0, 7.736], [5.978, 1.982, 9.156], [3.978, 1.985, 10.555], [3.986, 3.977, 0.709], [5.972, 3.954, 2.133], [5.975, 5.976, 3.511], [3.976, 5.98, 4.911], [3.981, 3.976, 6.317], [5.976, 3.981, 7.743], [5.977, 5.98, 9.156], [3.982, 5.977, 10.561]]}}, "second_layer": {"material": "Si0.625Ge0.375", "cell": "one special quasirandom structure of 32 atoms", "unstrained_a_by_Vegards_law_A": 5.514, "mean_strain_in_plane_percent": 2.1, "strain_along_growth_axis_percent": -1.81, "mean_tensile_stress_in_plane_GPa": 3.6, "mean_bond_lengths_A": {"Ge–Ge": 2.457, "Si–Ge": 2.415, "Si–Si": 2.38}, "band_gap_eV": {"HSE06": 0.677, "HSE06 with spin–orbit coupling": 0.664}, "HSE06_valleys_above_conduction_edge_eV": {"Δ": [0.38, 0.38, 0.0], "X": [0.48, 0.45, 0.17], "L": [0.66, 0.67, 0.65, 0.65], "Γ": [1.75]}, "splitting_of_top_two_valence_bands_from_its_parents_under_this_strain_eV": 0.236, "small_cells_own_highest_level_above_the_valence_edge_eV": -0.0, "structure_before_relaxing": {"cell_A": [[7.962, 0.0, 0.0], [0.0, 7.962, 0.0], [0.0, 0.0, 10.814]], "symbols": ["Si", "Si", "Si", "Si", "Si", "Si", "Si", "Ge", "Si", "Si", "Si", "Si", "Si", "Si", "Ge", "Ge", "Ge", "Si", "Si", "Si", "Ge", "Si", "Ge", "Ge", "Ge", "Ge", "Ge", "Si", "Ge", "Ge", "Si", "Si"], "positions_A": [[0.0, 0.0, 0.676], [1.991, 0.0, 2.028], [1.991, 1.991, 3.379], [0.0, 1.991, 4.731], [0.0, 0.0, 6.083], [1.991, 0.0, 7.435], [1.991, 1.991, 8.787], [0.0, 1.991, 10.138], [0.0, 3.981, 0.676], [1.991, 3.981, 2.028], [1.991, 5.972, 3.379], [0.0, 5.972, 4.731], [0.0, 3.981, 6.083], [1.991, 3.981, 7.435], [1.991, 5.972, 8.787], [0.0, 5.972, 10.138], [3.981, 0.0, 0.676], [5.972, 0.0, 2.028], [5.972, 1.991, 3.379], [3.981, 1.991, 4.731], [3.981, 0.0, 6.083], [5.972, 0.0, 7.435], [5.972, 1.991, 8.787], [3.981, 1.991, 10.138], [3.981, 3.981, 0.676], [5.972, 3.981, 2.028], [5.972, 5.972, 3.379], [3.981, 5.972, 4.731], [3.981, 3.981, 6.083], [5.972, 3.981, 7.435], [5.972, 5.972, 8.787], [3.981, 5.972, 10.138]]}, "structure_after_relaxing": {"cell_A": [[7.962, 0.0, 0.0], [0.0, 7.962, 0.0], [0.0, 0.0, 10.828]], "symbols": ["Si", "Si", "Si", "Si", "Si", "Si", "Si", "Ge", "Si", "Si", "Si", "Si", "Si", "Si", "Ge", "Ge", "Ge", "Si", "Si", "Si", "Ge", "Si", "Ge", "Ge", "Ge", "Ge", "Ge", "Si", "Ge", "Ge", "Si", "Si"], "positions_A": [[0.008, 0.004, 0.731], [1.965, -0.007, 2.067], [1.98, 1.986, 3.383], [0.004, 1.982, 4.743], [0.008, -0.002, 6.087], [1.964, 0.024, 7.427], [1.975, 1.986, 8.75], [0.039, 1.984, 10.18], [0.029, 3.979, 0.704], [1.965, 3.989, 2.065], [1.976, 5.976, 3.39], [0.038, 5.977, 4.765], [0.028, 3.981, 6.061], [1.964, 3.956, 7.426], [2.001, 5.976, 8.772], [-0.019, 5.98, 10.186], [3.974, -0.022, 0.708], [5.997, 0.025, 2.049], [5.982, 1.965, 3.409], [3.977, 1.982, 4.69], [3.972, 0.003, 6.078], [5.996, -0.029, 7.423], [5.988, 1.965, 8.776], [3.945, 1.983, 10.122], [3.952, 4.005, 0.679], [5.998, 3.954, 2.046], [5.987, 5.997, 3.418], [3.945, 5.978, 4.712], [3.95, 3.976, 6.05], [5.997, 4.012, 7.422], [5.961, 5.998, 8.798], [3.998, 5.981, 10.13]]}}, "superlattice_before_relaxing": {"cell_A": [[7.962, 0.0, 0.0], [0.0, 7.962, 0.0], [0.0, 0.0, 33.121]], "symbols": ["Si", "Si", "Ge", "Ge", "Ge", "Ge", "Ge", "Ge", "Ge", "Ge", "Ge", "Ge", "Ge", "Ge", "Ge", "Ge", "Ge", "Ge", "Si", "Ge", "Ge", "Ge", "Ge", "Ge", "Ge", "Ge", "Ge", "Ge", "Ge", "Ge", "Ge", "Ge", "Si", "Si", "Ge", "Ge", "Ge", "Ge", "Ge", "Ge", "Ge", "Ge", "Si", "Ge", "Ge", "Ge", "Ge", "Ge", "Si", "Si", "Si", "Si", "Si", "Si", "Si", "Ge", "Si", "Si", "Si", "Si", "Si", "Si", "Ge", "Ge", "Ge", "Si", "Si", "Si", "Ge", "Si", "Ge", "Ge", "Ge", "Ge", "Ge", "Si", "Ge", "Ge", "Si", "Si", "Si", "Si", "Si", "Si", "Si", "Si", "Si", "Si", "Ge", "Si", "Si", "Si", "Ge", "Ge", "Ge", "Si"], "positions_A": [[0.022, 0.004, 0.732], [1.964, 0.001, 2.088], [1.985, 1.96, 3.487], [7.938, 1.986, 4.893], [7.958, 0.005, 6.322], [1.99, 0.005, 7.73], [1.986, 1.987, 9.149], [0.006, 1.959, 10.58], [7.958, 3.977, 0.71], [1.99, 3.981, 2.109], [1.985, 6.003, 3.487], [0.004, 5.975, 4.917], [0.0, 3.976, 6.317], [1.986, 3.976, 7.736], [1.986, 5.976, 9.149], [0.001, 6.003, 10.586], [3.957, 0.004, 0.732], [5.998, 0.027, 2.11], [5.975, 1.985, 3.509], [4.004, 1.982, 4.887], [3.985, 0.005, 6.323], [5.972, 0.0, 7.736], [5.978, 1.982, 9.156], [3.978, 1.985, 10.555], [3.986, 3.977, 0.709], [5.972, 3.954, 2.133], [5.975, 5.976, 3.511], [3.976, 5.98, 4.911], [3.981, 3.976, 6.317], [5.976, 3.981, 7.743], [5.977, 5.98, 9.156], [3.982, 5.977, 10.561], [0.022, 0.004, 11.985], [1.964, 0.001, 13.341], [1.985, 1.96, 14.74], [7.938, 1.986, 16.145], [7.958, 3.977, 11.962], [1.99, 3.981, 13.362], [1.985, 6.003, 14.74], [0.004, 5.975, 16.17], [3.957, 0.004, 11.985], [5.998, 0.027, 13.363], [5.975, 1.985, 14.762], [4.004, 1.982, 16.139], [3.986, 3.977, 11.961], [5.972, 3.954, 13.386], [5.975, 5.976, 14.764], [3.976, 5.98, 16.164], [0.008, 0.004, 17.61], [1.965, 7.955, 18.946], [1.98, 1.986, 20.262], [0.004, 1.982, 21.622], [0.008, 7.96, 22.966], [1.964, 0.024, 24.306], [1.975, 1.986, 25.629], [0.039, 1.984, 27.059], [0.029, 3.979, 17.583], [1.965, 3.989, 18.944], [1.976, 5.976, 20.269], [0.038, 5.977, 21.644], [0.028, 3.981, 22.94], [1.964, 3.956, 24.305], [2.001, 5.976, 25.651], [7.943, 5.98, 27.065], [3.974, 7.94, 17.587], [5.997, 0.025, 18.928], [5.982, 1.965, 20.288], [3.977, 1.982, 21.569], [3.972, 0.003, 22.957], [5.996, 7.933, 24.302], [5.988, 1.965, 25.655], [3.945, 1.983, 27.001], [3.952, 4.005, 17.558], [5.998, 3.954, 18.925], [5.987, 5.997, 20.296], [3.945, 5.978, 21.591], [3.95, 3.976, 22.929], [5.997, 4.012, 24.301], [5.961, 5.998, 25.677], [3.998, 5.981, 27.009], [0.008, 0.004, 28.438], [1.965, 7.955, 29.774], [1.98, 1.986, 31.09], [0.004, 1.982, 32.45], [0.029, 3.979, 28.411], [1.965, 3.989, 29.772], [1.976, 5.976, 31.097], [0.038, 5.977, 32.472], [3.974, 7.94, 28.415], [5.997, 0.025, 29.756], [5.982, 1.965, 31.116], [3.977, 1.982, 32.397], [3.952, 4.005, 28.386], [5.998, 3.954, 29.753], [5.987, 5.997, 31.124], [3.945, 5.978, 32.419]]}, "superlattice_after_relaxing": {"cell_A": [[7.962, 0.0, 0.0], [0.0, 7.962, 0.0], [0.0, 0.0, 33.121]], "symbols": ["Si", "Si", "Ge", "Ge", "Ge", "Ge", "Ge", "Ge", "Ge", "Ge", "Ge", "Ge", "Ge", "Ge", "Ge", "Ge", "Ge", "Ge", "Si", "Ge", "Ge", "Ge", "Ge", "Ge", "Ge", "Ge", "Ge", "Ge", "Ge", "Ge", "Ge", "Ge", "Si", "Si", "Ge", "Ge", "Ge", "Ge", "Ge", "Ge", "Ge", "Ge", "Si", "Ge", "Ge", "Ge", "Ge", "Ge", "Si", "Si", "Si", "Si", "Si", "Si", "Si", "Ge", "Si", "Si", "Si", "Si", "Si", "Si", "Ge", "Ge", "Ge", "Si", "Si", "Si", "Ge", "Si", "Ge", "Ge", "Ge", "Ge", "Ge", "Si", "Ge", "Ge", "Si", "Si", "Si", "Si", "Si", "Si", "Si", "Si", "Si", "Si", "Ge", "Si", "Si", "Si", "Ge", "Ge", "Ge", "Si"], "positions_A": [[0.033, 0.011, 0.706], [1.967, 0.008, 2.075], [1.987, 1.961, 3.476], [7.934, 1.987, 4.876], [7.956, 0.004, 6.309], [1.991, 0.005, 7.723], [1.988, 1.987, 9.149], [0.004, 1.96, 10.581], [7.961, 3.968, 0.672], [1.992, 3.973, 2.083], [1.986, 6.0, 3.462], [0.002, 5.974, 4.895], [-0.002, 3.977, 6.304], [1.987, 3.976, 7.728], [1.987, 5.975, 9.148], [-0.001, 6.002, 10.586], [3.947, 0.01, 0.696], [5.997, 0.03, 2.077], [5.973, 1.985, 3.484], [4.007, 1.982, 4.872], [3.986, 0.004, 6.309], [5.971, -0.001, 7.73], [5.976, 1.982, 9.155], [3.978, 1.986, 10.565], [3.982, 3.97, 0.661], [5.97, 3.951, 2.099], [5.974, 5.976, 3.481], [3.977, 5.979, 4.891], [3.982, 3.977, 6.304], [5.975, 3.982, 7.737], [5.975, 5.98, 9.155], [3.983, 5.976, 10.569], [0.018, 0.003, 11.985], [1.956, -0.001, 13.342], [1.975, 1.951, 14.744], [7.947, 1.982, 16.188], [7.957, 3.978, 11.969], [1.984, 3.984, 13.379], [1.974, 6.013, 14.757], [0.01, 5.982, 16.226], [3.96, 0.003, 11.998], [6.006, 0.027, 13.381], [5.985, 1.984, 14.786], [3.994, 1.973, 16.135], [3.987, 3.978, 11.981], [5.979, 3.955, 13.408], [5.986, 5.978, 14.794], [3.97, 5.99, 16.173], [-0.001, 0.012, 17.591], [1.957, 7.973, 18.935], [1.972, 1.985, 20.272], [0.002, 1.983, 21.632], [0.008, 7.957, 22.968], [1.964, 0.024, 24.31], [1.974, 1.988, 25.632], [0.041, 1.984, 27.069], [0.032, 3.971, 17.559], [1.959, 3.97, 18.937], [1.974, 5.977, 20.246], [0.042, 5.977, 21.638], [0.03, 3.984, 22.942], [1.964, 3.957, 24.307], [2.002, 5.975, 25.656], [7.942, 5.98, 27.074], [3.983, 7.975, 17.602], [6.005, 0.026, 18.933], [5.989, 1.969, 20.289], [3.979, 1.982, 21.565], [3.971, 0.002, 22.955], [5.996, 7.93, 24.304], [5.988, 1.964, 25.659], [3.943, 1.984, 27.007], [3.946, 3.97, 17.555], [6.002, 3.954, 18.913], [5.988, 5.995, 20.294], [3.941, 5.979, 21.58], [3.948, 3.977, 22.925], [5.997, 4.014, 24.301], [5.961, 5.997, 25.683], [3.999, 5.978, 27.015], [0.011, 0.003, 28.451], [1.97, 7.95, 29.789], [1.985, 1.987, 31.094], [0.012, 1.955, 32.445], [0.028, 3.981, 28.426], [1.965, 3.994, 29.787], [1.979, 5.976, 31.128], [0.028, 6.005, 32.491], [3.971, 7.937, 28.418], [5.993, 0.026, 29.756], [5.978, 1.952, 31.132], [3.971, 1.979, 32.416], [3.954, 4.007, 28.4], [5.999, 3.953, 29.777], [5.985, 6.011, 31.137], [3.956, 5.981, 32.452]]}, "run_times": ["r²SCAN+rVV10 relaxation of a strained layer in VASP, 2 runs (32 atoms): 2,486 to 4,937 s each on 16 vCPUs (Intel Xeon).", "r²SCAN and HSE06 levels of a strained layer in VASP, 2 runs (32 atoms): 1,516 to 2,703 s each on 16 vCPUs (AMD EPYC, Intel Xeon).", "r²SCAN levels of a strained layer, without and with spin–orbit coupling, in VASP, 2 runs (32 atoms): 670 to 797 s each on 16 vCPUs (AMD EPYC, Intel Xeon).", "r²SCAN relaxation of the superlattice in VASP, 2 runs (96 atoms): 609 to 4,474 s each on 60 vCPUs (AMD EPYC)."]}